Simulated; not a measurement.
{"material": "Ca₃Au on InAlAs₂(110)", "family": "metallic compounds on III–V and II–VI semiconductors", "design": {"semiconductor": "InAlAs2", "face": "(110)", "contact": "Ca3Au"}, "name": "Ca₃Au on InAlAs₂(110)", "semiconductor": "InAlAs2", "semiconductor_face": "(110)", "contact": "Ca3Au", "contact_structure": "relaxed from COD 1510066", "contact_space_group": "Pnma", "spin": "none, so any magnetic order is left out", "terminating_element": null, "segregated_element": null, "method": "Periodic cells of alternating semiconductor and contact, each with two interfaces and its own orientation of the contact, which takes the strain. The learned potential PET-MAD chose each cell's endings and arrangement. Our DFT code then relaxed all but the semiconductor's middle in r²SCAN (PAW, 480 eV). A barrier joins r²SCAN's Fermi level to the bulk's HSE06 band edges through the electrostatic potential in that middle, with spin–orbit coupling in the valence edge. It and the interface energy are means of the cell's two interfaces. The interface energy is against the bulk semiconductor and the strained contact, whose strain energy is the learned potential's, at the chemical potentials given, which are in the middle of any range that is left free, and against the pure element for any added atoms. That with no reservoir has each cell at the potentials that favour it least, of those that the two crystals allow with the difference between the two mixed elements held as given. A relaxation has settled once its forces are under 0.12 eV/Å and the next step promises under 0.03 eV, or once they are under 0.35 eV/Å and two steps have gained under 0.03 eV.", "check_against_measurements": {"summary": "This method failed its comparison with measurements on such contacts. Against 47 published barriers of cleanly laid contacts on III–V crystals, nearly all pure metals and two on an antimony-covered face, it was 0.30 eV off (root mean square), and 0.19 eV too low on average. The difference between two contacts on one crystal was 0.22 eV off, which is worse than the 0.17 eV of predicting none, though the difference between two semiconductors under one metal did beat that. These compounds, the ordered alloys and interface energies are unchecked. So these values are this method's, and aren't known to be a real contact's.", "properties": {}}, "notes": ["arsenic's chemical potential is against its layers as r²SCAN relaxed them, which lie much further apart than in grey arsenic", "every interface is clean and at 0 K; the search lets the outer 3 to 4 Å of each crystal mix, which for a reactive metal can take up most or all of the contact, as that may be only 11 Å thick", "the search is short and can miss the lowest arrangement, and the barriers have no image lowering or band bending", "the k-mesh is shifted to leave out the zone's centre, so states at a band's very edge aren't sampled; a negative barrier means that the Fermi level lies in the band, and its size is rough", "VASP supplied the band edges' small steps from the k-mesh to the true extrema, and the spin–orbit shift", "the two mixed elements' chemical potentials differ as the energies of formation of InAs and AlAs do, or as nearly as the contact allows", "InAlAs₂ is an ordered crystal, which stands for the alloy with equal parts"], "caution": "Some of these results are doubtful; see the notes after them.", "electron_barrier_eV": 0.27, "hole_barrier_eV": 1.09, "hse06_band_gap_eV": 1.36, "interface_energy_J_per_m2": -1.32, "interface_energy_with_no_reservoir_J_per_m2": -1.06, "values_are": "means over the cells", "cells_without_a_result": 0, "barrier_standard_error_eV": 0.15, "barrier_standard_error_is": "from the difference between a cell's two interfaces", "chemical_potentials_against_the_elements_eV": {"In": -0.37, "Al": -0.85, "As": -0.37, "Ca": -0.33, "Au": -1.0}, "cells": [{"contact_face": "(100)", "contact_strains_percent": [5.7, 2.8], "area_angstrom2": 73.6, "formula": "Al15As37Au9Ca30In17", "electron_barrier_eV": 0.26, "hole_barrier_eV": 1.1, "interface_energy_J_per_m2": -1.43, "rough_electron_barriers_at_the_semiconductors_upper_and_lower_faces_from_the_field_in_its_middle_eV": [0.56, -0.05], "k_mesh": [4, 4, 1], "largest_force_eV_per_angstrom": 0.088, "relaxation_settled": true, "thickest_mixed_layer_angstrom": 4.9, "contact_atoms": 39, "contact_atoms_over_3.6_angstrom_from_the_semiconductors": 15, "structure_from_the_learned_potential": {"lattice_angstrom": [[4.156, 5.901, 0.0], [-8.311, 5.901, 0.0], [-4.797, 1.944, 40.376]], "species": ["Au", "Ca", "Ca", "Au", "As", "As", "Ca", "Ca", "Ca", "As", "In", "Ca", "Ca", "As", "As", "As", "In", "In", "Al", "Al", "Al", "As", "As", "As", "As", "As", "As", "In", "In", "In", "Al", "As", "Al", "As", "Al", "As", "As", "As", "As", "In", "In", "In", "Al", "As", "Al", "As", "Al", "As", "As", "As", "As", "In", "In", "In", "Al", "As", "Al", "As", "Al", "As", "As", "As", "As", "In", "In", "In", "Al", "Al", "Al", "As", "As", "As", "Ca", "Ca", "Ca", "As", "Au", "As", "In", "Ca", "In", "As", "Ca", "Ca", "Ca", "Au", "As", "Ca", "Ca", "Au", "Ca", "Ca", "Ca", "Ca", "Au", "Ca", "Ca", "Au", "Ca", "Ca", "Ca", "Ca", "Au", "Ca", "Ca", "Au", "Ca", "Ca"], "cartesian_positions_angstrom": [[0.701, 5.384, -14.07], [0.324, 8.344, -13.984], [-0.688, 0.923, -13.995], [-4.099, 9.785, -13.723], [-6.118, 6.755, -13.122], [-1.884, 7.426, -12.398], [-1.436, 4.599, -12.159], [-2.215, 10.189, -11.512], [2.27, 4.854, -11.454], [-1.989, 1.85, -11.574], [-4.178, 6.834, -11.222], [-0.396, 7.463, -9.921], [0.846, 1.699, -10.215], [-4.241, 4.559, -9.489], [0.218, 4.573, -9.433], [-4.062, 10.903, -9.412], [-1.987, 3.259, -9.211], [-4.18, 8.418, -8.938], [-4.187, 5.784, -7.277], [0.02, 5.827, -7.268], [-4.113, 11.884, -7.217], [-2.15, 7.26, -7.389], [-6.139, 7.353, -7.339], [2.058, 7.319, -7.309], [-4.156, 4.554, -5.194], [-4.156, 10.455, -5.194], [0.0, 4.554, -5.194], [-2.078, 8.852, -5.194], [2.078, 2.951, -5.194], [-2.078, 2.951, -5.194], [-4.156, 5.901, -3.117], [-2.078, 7.249, -3.117], [4.156, 5.901, -3.117], [-6.233, 7.249, -3.117], [0.0, 5.901, -3.117], [2.078, 7.249, -3.117], [-4.156, 4.554, -1.039], [-4.156, 10.455, -1.039], [0.0, 4.554, -1.039], [-2.078, 8.852, -1.039], [2.078, 2.951, -1.039], [-2.078, 2.951, -1.039], [-4.156, 5.901, 1.039], [-2.078, 7.249, 1.039], [4.156, 5.901, 1.039], [-6.233, 7.249, 1.039], [0.0, 5.901, 1.039], [2.078, 7.249, 1.039], [-4.156, 4.554, 3.117], [-4.156, 10.455, 3.117], [0.0, 4.554, 3.117], [-2.078, 8.852, 3.117], [-6.233, 8.852, 3.117], [-2.078, 2.951, 3.117], [-4.156, 5.901, 5.194], [-2.078, 7.249, 5.194], [4.156, 5.901, 5.194], [-6.233, 7.249, 5.194], [0.0, 5.901, 5.194], [2.078, 7.249, 5.194], [-4.161, 10.386, 7.248], [-4.169, 4.533, 7.273], [0.018, 4.554, 7.27], [-2.064, 2.973, 7.238], [-6.255, 8.798, 7.304], [-2.072, 8.791, 7.323], [-4.202, 11.713, 9.305], [-4.178, 5.893, 9.325], [0.021, 5.914, 9.31], [2.11, 7.373, 9.37], [-6.29, 7.274, 9.428], [-2.114, 7.333, 9.515], [0.052, 8.366, 11.167], [0.02, 2.242, 11.469], [-4.399, 8.206, 11.543], [-4.146, 5.206, 11.694], [3.028, 5.349, 11.622], [0.357, 5.147, 11.687], [-2.674, 10.854, 12.496], [-1.916, 5.526, 13.552], [1.641, 7.278, 13.704], [-6.24, 7.429, 13.672], [1.183, 4.108, 14.297], [-0.88, 9.639, 14.829], [-4.052, 12.071, 15.242], [-1.492, 3.117, 15.643], [-1.905, 7.239, 16.009], [-4.66, 7.849, 16.04], [0.844, 6.807, 16.843], [-6.202, 5.605, 17.422], [0.409, 2.807, 17.996], [-2.549, 4.999, 17.712], [-4.789, 10.891, 18.928], [-1.764, 8.717, 18.636], [0.19, 5.491, 19.438], [-5.305, 6.738, 19.953], [1.646, 7.928, 20.538], [-3.658, 9.091, 21.035], [-1.904, 5.965, 21.537], [1.089, 3.808, 21.729], [-1.073, 9.677, 22.588], [-4.001, 11.831, 22.728], [-1.616, 3.199, 23.052], [-4.623, 7.824, 23.497], [1.103, 6.871, 24.495], [-6.102, 5.594, 24.98], [0.138, 2.81, 25.576], [-2.852, 4.959, 25.189]]}, "structure_relaxed_in_r2scan": {"lattice_angstrom": [[4.156, 5.901, 0.0], [-8.311, 5.901, 0.0], [-4.802, 1.926, 40.366]], "species": ["Au", "Ca", "Ca", "Au", "As", "As", "Ca", "Ca", "Ca", "As", "In", "Ca", "Ca", "As", "As", "As", "In", "In", "Al", "Al", "Al", "As", "As", "As", "As", "As", "As", "In", "In", "In", "Al", "As", "Al", "As", "Al", "As", "As", "As", "As", "In", "In", "In", "Al", "As", "Al", "As", "Al", "As", "As", "As", "As", "In", "In", "In", "Al", "As", "Al", "As", "Al", "As", "As", "As", "As", "In", "In", "In", "Al", "Al", "Al", "As", "As", "As", "Ca", "Ca", "Ca", "As", "Au", "As", "In", "Ca", "In", "As", "Ca", "Ca", "Ca", "Au", "As", "Ca", "Ca", "Au", "Ca", "Ca", "Ca", "Ca", "Au", "Ca", "Ca", "Au", "Ca", "Ca", "Ca", "Ca", "Au", "Ca", "Ca", "Au", "Ca", "Ca"], "cartesian_positions_angstrom": [[0.736, 5.357, -14.046], [0.311, 8.319, -13.983], [-0.694, 0.913, -14.02], [-4.124, 9.767, -13.678], [-6.119, 6.798, -13.134], [-1.893, 7.424, -12.366], [-1.447, 4.595, -12.229], [-2.196, 10.206, -11.548], [2.278, 4.869, -11.458], [-1.988, 1.854, -11.558], [-4.195, 6.869, -11.227], [-0.4, 7.466, -9.93], [0.835, 1.723, -10.286], [-4.253, 4.56, -9.466], [0.228, 4.578, -9.406], [-4.029, 10.921, -9.41], [-1.986, 3.268, -9.216], [-4.191, 8.435, -8.937], [-4.19, 5.792, -7.29], [0.027, 5.819, -7.272], [-4.12, 11.891, -7.229], [-2.144, 7.253, -7.37], [-6.151, 7.356, -7.332], [2.055, 7.314, -7.299], [-4.156, 4.554, -5.194], [-4.156, 10.455, -5.194], [0.0, 4.554, -5.194], [-2.078, 8.852, -5.194], [2.078, 2.951, -5.194], [-2.078, 2.951, -5.194], [-4.156, 5.901, -3.117], [-2.078, 7.249, -3.117], [4.156, 5.901, -3.117], [-6.233, 7.249, -3.117], [0.0, 5.901, -3.117], [2.078, 7.249, -3.117], [-4.156, 4.554, -1.039], [-4.156, 10.455, -1.039], [0.0, 4.554, -1.039], [-2.078, 8.852, -1.039], [2.078, 2.951, -1.039], [-2.078, 2.951, -1.039], [-4.156, 5.901, 1.039], [-2.078, 7.249, 1.039], [4.156, 5.901, 1.039], [-6.233, 7.249, 1.039], [0.0, 5.901, 1.039], [2.078, 7.249, 1.039], [-4.156, 4.554, 3.117], [-4.156, 10.455, 3.117], [0.0, 4.554, 3.117], [-2.078, 8.852, 3.117], [-6.233, 8.852, 3.117], [-2.078, 2.951, 3.117], [-4.156, 5.901, 5.194], [-2.078, 7.249, 5.194], [4.156, 5.901, 5.194], [-6.233, 7.249, 5.194], [0.0, 5.901, 5.194], [2.078, 7.249, 5.194], [-4.17, 10.393, 7.242], [-4.166, 4.543, 7.252], [0.019, 4.554, 7.252], [-2.064, 2.976, 7.253], [-6.255, 8.794, 7.323], [-2.075, 8.808, 7.33], [-4.236, 11.683, 9.338], [-4.176, 5.898, 9.316], [0.032, 5.908, 9.305], [2.106, 7.37, 9.361], [-6.3, 7.246, 9.416], [-2.101, 7.331, 9.498], [0.075, 8.385, 11.174], [0.031, 2.254, 11.47], [-4.402, 8.249, 11.502], [-4.106, 5.226, 11.672], [3.091, 5.368, 11.717], [0.39, 5.131, 11.64], [-2.599, 10.875, 12.514], [-1.864, 5.59, 13.54], [1.637, 7.24, 13.667], [-6.165, 7.437, 13.645], [1.214, 4.105, 14.264], [-0.851, 9.62, 14.908], [-4.042, 12.119, 15.18], [-1.496, 3.157, 15.593], [-1.928, 7.212, 16.042], [-4.665, 7.811, 16.068], [0.82, 6.804, 16.814], [-6.253, 5.592, 17.42], [0.358, 2.79, 17.968], [-2.58, 4.984, 17.734], [-4.828, 10.857, 18.94], [-1.786, 8.703, 18.638], [0.225, 5.461, 19.43], [-5.352, 6.753, 19.95], [1.652, 7.887, 20.546], [-3.666, 9.059, 21.045], [-1.894, 5.967, 21.523], [1.062, 3.8, 21.748], [-1.059, 9.649, 22.589], [-4.009, 11.825, 22.742], [-1.652, 3.174, 23.042], [-4.618, 7.852, 23.513], [1.113, 6.839, 24.546], [-6.117, 5.614, 24.973], [0.116, 2.805, 25.578], [-2.856, 4.976, 25.127]]}}, {"contact_face": "(011)", "contact_strains_percent": [6.9, -2.0], "area_angstrom2": 98.1, "formula": "Al21As47Au11Ca31In21", "electron_barrier_eV": 0.29, "hole_barrier_eV": 1.07, "interface_energy_J_per_m2": -1.2, "depth_of_the_deepest_atom_whose_bonding_differs_from_the_bulks_angstrom": 3.9, "k_mesh": [4, 2, 1], "largest_force_eV_per_angstrom": 0.065, "relaxation_settled": true, "thickest_mixed_layer_angstrom": 3.8, "contact_atoms": 42, "contact_atoms_over_3.6_angstrom_from_the_semiconductors": 8, "structure_from_the_learned_potential": {"lattice_angstrom": [[8.311, 0.0, 0.0], [0.0, 11.803, 0.0], [-0.056, 3.469, 35.529]], "species": ["Au", "Au", "Au", "Ca", "Ca", "As", "Ca", "As", "As", "Ca", "Ca", "As", "Ca", "As", "Al", "In", "Ca", "As", "Ca", "As", "As", "In", "In", "In", "Al", "As", "Al", "Al", "As", "Al", "As", "As", "As", "As", "As", "As", "In", "In", "In", "In", "Al", "As", "Al", "As", "Al", "As", "Al", "As", "As", "As", "As", "As", "In", "In", "In", "In", "Al", "As", "Al", "As", "Al", "As", "Al", "As", "As", "As", "As", "As", "In", "In", "In", "In", "Al", "As", "Al", "As", "Al", "As", "Al", "As", "As", "As", "As", "As", "In", "In", "In", "In", "Al", "Al", "Al", "As", "Al", "As", "As", "As", "Ca", "As", "Ca", "Ca", "Au", "Ca", "As", "Ca", "Ca", "Ca", "In", "Au", "As", "Au", "Ca", "Ca", "Au", "Ca", "Ca", "Au", "Au", "Ca", "Ca", "Ca", "Ca", "Ca", "Ca", "Ca", "Ca", "Au", "Au", "Ca", "Ca", "Ca", "Ca"], "cartesian_positions_angstrom": [[1.739, 8.367, -14.855], [4.639, 10.425, -15.206], [2.132, 4.591, -14.852], [8.072, 6.308, -14.077], [6.021, 0.994, -13.828], [6.209, 3.971, -13.716], [0.563, 10.758, -13.427], [3.126, 0.556, -12.838], [2.512, 6.57, -12.677], [3.764, 9.482, -12.286], [0.501, 3.148, -12.193], [6.548, 8.397, -12.656], [5.298, 5.806, -11.579], [7.637, 0.528, -11.288], [1.829, 0.547, -10.731], [0.585, 7.62, -11.079], [4.816, 1.49, -10.486], [3.607, 10.737, -9.533], [6.589, 9.785, -9.791], [0.235, 4.855, -9.518], [4.298, 4.43, -9.261], [2.099, 2.929, -9.329], [1.317, 9.394, -8.805], [6.623, 3.393, -8.644], [0.114, 11.557, -7.331], [6.281, 7.486, -7.55], [4.295, 5.995, -7.269], [4.006, 11.768, -7.272], [6.281, 1.127, -7.383], [0.004, 6.064, -7.23], [2.134, 7.314, -7.319], [1.988, 1.369, -7.218], [8.311, 10.455, -5.194], [8.311, 4.554, -5.194], [4.156, 10.455, -5.194], [4.156, 4.554, -5.194], [6.233, 8.852, -5.194], [6.233, 2.951, -5.194], [2.078, 8.852, -5.194], [2.078, 2.951, -5.194], [8.311, 0.0, -3.117], [6.233, 7.249, -3.117], [8.311, 5.901, -3.117], [6.233, 1.348, -3.117], [4.156, 0.0, -3.117], [2.078, 7.249, -3.117], [4.156, 5.901, -3.117], [2.078, 1.348, -3.117], [8.311, 10.455, -1.039], [8.311, 4.554, -1.039], [4.156, 10.455, -1.039], [4.156, 4.554, -1.039], [6.233, 8.852, -1.039], [6.233, 2.951, -1.039], [2.078, 8.852, -1.039], [2.078, 2.951, -1.039], [8.311, 0.0, 1.039], [6.233, 7.249, 1.039], [8.311, 5.901, 1.039], [6.233, 1.348, 1.039], [4.156, 0.0, 1.039], [2.078, 7.249, 1.039], [4.156, 5.901, 1.039], [2.078, 1.348, 1.039], [8.311, 10.455, 3.117], [8.311, 4.554, 3.117], [4.156, 10.455, 3.117], [4.156, 4.554, 3.117], [6.233, 8.852, 3.117], [6.233, 2.951, 3.117], [2.078, 8.852, 3.117], [2.078, 2.951, 3.117], [8.311, 0.0, 5.194], [6.233, 7.249, 5.194], [8.311, 5.901, 5.194], [6.233, 1.348, 5.194], [4.156, 0.0, 5.194], [2.078, 7.249, 5.194], [4.156, 5.901, 5.194], [2.078, 1.348, 5.194], [8.245, 4.494, 7.221], [0.109, 10.43, 7.238], [4.218, 4.512, 7.269], [4.066, 10.492, 7.295], [6.207, 8.987, 7.199], [2.094, 2.948, 7.3], [2.089, 8.736, 7.324], [6.266, 2.781, 7.361], [4.129, 5.997, 9.228], [7.84, 5.918, 9.157], [0.444, 11.728, 9.295], [1.779, 7.124, 9.453], [3.986, 11.589, 9.556], [6.509, 1.08, 9.423], [6.028, 7.671, 9.472], [2.229, 1.692, 9.672], [1.924, 4.614, 11.035], [7.366, 4.604, 11.262], [6.282, 10.511, 11.086], [4.888, 2.659, 11.068], [4.749, 5.46, 11.611], [3.43, 8.352, 11.5], [0.805, 10.456, 11.475], [7.903, 7.542, 11.847], [-0.007, 1.747, 11.873], [3.253, 11.585, 12.853], [3.252, 5.765, 13.865], [5.913, 1.309, 13.783], [5.351, 9.528, 13.706], [1.092, 3.835, 13.901], [6.493, 4.54, 14.067], [8.242, 10.269, 14.248], [0.753, 7.144, 14.446], [3.114, 8.575, 15.397], [3.509, 2.672, 15.002], [2.236, 11.696, 15.842], [4.242, 5.799, 16.486], [6.529, 7.719, 15.932], [8.225, 1.774, 15.761], [1.279, 5.194, 16.629], [5.155, 11.345, 16.366], [5.725, 3.8, 17.966], [1.255, 9.977, 18.158], [2.396, 1.715, 18.437], [4.507, 7.614, 18.962], [6.604, 9.699, 18.501], [0.049, 3.734, 19.223], [7.188, 0.85, 19.463], [7.884, 6.84, 19.5], [2.574, 4.98, 20.099], [4.441, 10.672, 20.626]]}, "structure_relaxed_in_r2scan": {"lattice_angstrom": [[8.311, 0.0, 0.0], [0.0, 11.803, 0.0], [-0.028, 3.439, 35.547]], "species": ["Au", "Au", "Au", "Ca", "Ca", "As", "Ca", "As", "As", "Ca", "Ca", "As", "Ca", "As", "Al", "In", "Ca", "As", "Ca", "As", "As", "In", "In", "In", "Al", "As", "Al", "Al", "As", "Al", "As", "As", "As", "As", "As", "As", "In", "In", "In", "In", "Al", "As", "Al", "As", "Al", "As", "Al", "As", "As", "As", "As", "As", "In", "In", "In", "In", "Al", "As", "Al", "As", "Al", "As", "Al", "As", "As", "As", "As", "As", "In", "In", "In", "In", "Al", "As", "Al", "As", "Al", "As", "Al", "As", "As", "As", "As", "As", "In", "In", "In", "In", "Al", "Al", "Al", "As", "Al", "As", "As", "As", "Ca", "As", "Ca", "Ca", "Au", "Ca", "As", "Ca", "Ca", "Ca", "In", "Au", "As", "Au", "Ca", "Ca", "Au", "Ca", "Ca", "Au", "Au", "Ca", "Ca", "Ca", "Ca", "Ca", "Ca", "Ca", "Ca", "Au", "Au", "Ca", "Ca", "Ca", "Ca"], "cartesian_positions_angstrom": [[1.701, 8.32, -14.841], [4.648, 10.465, -15.211], [2.089, 4.643, -14.812], [7.991, 6.329, -14.053], [6.073, 0.977, -13.859], [6.204, 3.946, -13.653], [0.611, 10.764, -13.427], [3.181, 0.491, -12.846], [2.428, 6.591, -12.683], [3.73, 9.44, -12.254], [0.497, 3.217, -12.201], [6.493, 8.44, -12.656], [5.19, 5.816, -11.618], [7.697, 0.546, -11.236], [1.868, 0.587, -10.771], [0.505, 7.534, -11.034], [4.844, 1.527, -10.566], [3.628, 10.769, -9.52], [6.591, 9.776, -9.835], [0.224, 4.84, -9.472], [4.299, 4.442, -9.246], [2.108, 2.934, -9.313], [1.325, 9.424, -8.903], [6.612, 3.383, -8.617], [0.112, 11.573, -7.343], [6.292, 7.49, -7.521], [4.295, 6.002, -7.279], [4.018, 11.771, -7.282], [6.276, 1.131, -7.34], [0.021, 6.065, -7.238], [2.145, 7.344, -7.343], [1.999, 1.363, -7.203], [8.311, 10.455, -5.194], [8.311, 4.554, -5.194], [4.156, 10.455, -5.194], [4.156, 4.554, -5.194], [6.233, 8.852, -5.194], [6.233, 2.951, -5.194], [2.078, 8.852, -5.194], [2.078, 2.951, -5.194], [8.311, 0.0, -3.117], [6.233, 7.249, -3.117], [8.311, 5.901, -3.117], [6.233, 1.348, -3.117], [4.156, 0.0, -3.117], [2.078, 7.249, -3.117], [4.156, 5.901, -3.117], [2.078, 1.348, -3.117], [8.311, 10.455, -1.039], [8.311, 4.554, -1.039], [4.156, 10.455, -1.039], [4.156, 4.554, -1.039], [6.233, 8.852, -1.039], [6.233, 2.951, -1.039], [2.078, 8.852, -1.039], [2.078, 2.951, -1.039], [8.311, 0.0, 1.039], [6.233, 7.249, 1.039], [8.311, 5.901, 1.039], [6.233, 1.348, 1.039], [4.156, 0.0, 1.039], [2.078, 7.249, 1.039], [4.156, 5.901, 1.039], [2.078, 1.348, 1.039], [8.311, 10.455, 3.117], [8.311, 4.554, 3.117], [4.156, 10.455, 3.117], [4.156, 4.554, 3.117], [6.233, 8.852, 3.117], [6.233, 2.951, 3.117], [2.078, 8.852, 3.117], [2.078, 2.951, 3.117], [8.311, 0.0, 5.194], [6.233, 7.249, 5.194], [8.311, 5.901, 5.194], [6.233, 1.348, 5.194], [4.156, 0.0, 5.194], [2.078, 7.249, 5.194], [4.156, 5.901, 5.194], [2.078, 1.348, 5.194], [8.246, 4.506, 7.205], [0.105, 10.437, 7.224], [4.222, 4.516, 7.239], [4.056, 10.476, 7.271], [6.213, 8.98, 7.229], [2.098, 2.962, 7.313], [2.069, 8.723, 7.344], [6.269, 2.803, 7.361], [4.142, 5.931, 9.26], [7.854, 5.906, 9.17], [0.433, 11.711, 9.303], [1.787, 7.101, 9.445], [4.014, 11.608, 9.504], [6.491, 1.075, 9.391], [6.015, 7.644, 9.463], [2.225, 1.662, 9.638], [1.921, 4.648, 11.124], [7.369, 4.588, 11.239], [6.282, 10.576, 11.141], [4.896, 2.652, 11.082], [4.716, 5.406, 11.638], [3.437, 8.325, 11.513], [0.811, 10.447, 11.454], [7.778, 7.55, 11.894], [0.005, 1.769, 11.934], [3.24, 11.581, 12.875], [3.322, 5.792, 13.918], [5.912, 1.285, 13.781], [5.364, 9.489, 13.674], [1.093, 3.864, 13.964], [6.532, 4.559, 14.064], [8.254, 10.248, 14.248], [0.752, 7.065, 14.384], [3.088, 8.588, 15.392], [3.53, 2.677, 15.009], [2.235, 11.684, 15.858], [4.217, 5.826, 16.579], [6.544, 7.715, 15.951], [8.237, 1.782, 15.805], [1.269, 5.222, 16.659], [5.179, 11.333, 16.322], [5.733, 3.81, 17.969], [1.222, 9.995, 18.178], [2.391, 1.696, 18.508], [4.482, 7.659, 18.996], [6.582, 9.709, 18.483], [0.071, 3.738, 19.216], [7.21, 0.853, 19.478], [7.884, 6.868, 19.543], [2.566, 5.021, 20.153], [4.454, 10.735, 20.594]]}}], "notes_on_the_results": {"notes": ["in cells 1 and 2 the two interfaces together are rich in the semiconductor's anions, as the search could choose among a face's endings and add atoms; a real contact with fewer to draw on could have another barrier", "at electron barriers under 0.08 eV the Fermi level is inside r²SCAN's own conduction band, whose electrons may hold the barrier up", "in all of its cells the two crystals have mixed, so the interface isn't abrupt: the barrier there is that of the mixed layer found, and not of the contact's own crystal and face, and the interface energy includes the heat of that reaction, as far as this thin cell and short search let it go", "the search could add or remove atoms at the chemical potentials given, as if from a reservoir, and the interface energy includes what that gained; had the two crystals been their only source, with pure elements left over or the alloy's proportions shifted, the same cells would give −1.06 J/m², or less if those elements reacted in turn"]}, "run_times": ["structure search with the learned potential PET-MAD, 2 runs (108 to 131 atoms): 502 to 743 s each on 16 vCPUs (AMD EPYC).", "r²SCAN relaxation in our DFT code, 2 runs (108 to 131 atoms): 163 to 229 s each on 16 vCPUs (Intel Xeon).", "r²SCAN single point in our DFT code (108 atoms): 513 s on 16 vCPUs (AMD EPYC).", "r²SCAN single point in our DFT code (131 atoms): 118 s on 16 vCPUs (AMD EPYC)."]}